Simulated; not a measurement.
{"formula": "Sb2Te3", "space_group": "P-3m1", "property": "electric field gradients and quadrupole couplings", "method": {"name": "r²SCAN+rVV10", "program": "dft", "known_error": "These runs use's own PAW data, which differ from the ground state's."}, "notes": ["The gradients are for atoms at rest. Vzz is the tensor's principal value of largest size. A coupling is the size of eQVzz/h, for the isotope's tabulated quadrupole moment Q (Stone, IAEA, INDC(NDS)-0833, 2021). A site's number counts its element's sites in the structure's order.", "Spin–orbit coupling is left out, which can move the gradients at and beside Sb and Te. In our tests it moved some heavy elements' by next to nothing, and Bi's in Bi₂Se₃ by over half.", "The remaining notes are on the crystal's structure and ground state.", "Without spin–orbit coupling, a narrow gap in r²SCAN+rVV10 of a compound of Sb, Te, Hg or Tl can be too wide as well as too narrow.", "With spin–orbit coupling a gap in r²SCAN+rVV10 is usually too narrow, so it needn't be nearer the real one than the gap without."], "structure": {"cell": {"a": 4.267, "c": 10.584}, "sites": [["Sb", "2d", "1/3", "2/3", 0.1876], ["Te", "1a", 0, 0, 0], ["Te", "2d", "1/3", "2/3", 0.6514]], "relaxed_in": "r²SCAN+rVV10", "starting_structure": "a calculated one from the Open Quantum Materials Database"}, "values": {"sites": {"Sb": {"Vzz_1e21_V_per_m2": 0.45, "asymmetry": 0.0, "Vzz_axis": "along c", "isotope": "121Sb", "quadrupole_coupling_size_MHz": 5.85, "highest_NQR_line_MHz": 1.75}, "Te1": {"Vzz_1e21_V_per_m2": 12.9, "asymmetry": 0.0}, "Te2": {"Vzz_1e21_V_per_m2": -4.31, "asymmetry": 0.0}}}, "ground_state": {"method": "r²SCAN+rVV10", "program": "dft", "energy_above_hull_meV_per_atom": 0, "magnetic_order": "none"}, "notes_on_the_results": {"notes": ["By Löwdin's projections in the DFT code, Sb's p orbital along the axis of Vzz holds 0.91 electrons, and the two across it 0.92 each on average. These counts move charge from anions to cations, so they compare only between sites with like neighbours, and to about 0.03 electron. In our tests an imbalance of under 0.2 electron followed the gradient poorly."]}, "run_times": {"this_property": ["r²SCAN+rVV10 single point with electric field gradients (5 atoms, 2,888 k-points): 42 s on 4 vCPUs (Intel Xeon).", "r²SCAN+rVV10 single point with electric field gradients on a coarser k-mesh as a check (5 atoms, 1,125 k-points): 29 s on 4 vCPUs (Intel Xeon).", "r²SCAN+rVV10 single point (5 atoms, 243 k-points): 9 s on 4 vCPUs (AMD EPYC).", "Together these used 5.3 vCPU-minutes."]}}